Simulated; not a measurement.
{"formula": "CaAgAsO4", "space_group": "Cmcm", "property": "Seebeck coefficient against doping and temperature", "of": {"carriers": "holes"}, "method": {"name": "Boltzmann equation at a constant relaxation time, on HSE06's bands with spin–orbit coupling, as our own script fitted them to its levels and r²SCAN's", "program": "The DFT code and BoltzTraP2 26.3.1", "known_error": "In our only tests with gaps over 1 eV in r²SCAN, on three oxides and TiCoSb, whose gaps reach 2.2 eV, it fell short of all 14 measured coefficients, typically by a third."}, "notes": ["BoltzTraP2 interpolated the bands from 211 k-points that symmetry leaves distinct, and misses further points near the edges by about 1 meV.", "Each mass is that of one parabolic band with as many holes and the same conductivity or Seebeck coefficient.", "The values without an axis are for grains of all orientations side by side.", "While one sign of carrier conducts, the coefficient depends on how the relaxation time changes with energy, and not on its length. The second set of values has scattering in proportion to the density of states, which in doped crystals missed measurements by more, nearly always falling short, and sometimes had the wrong sign.", "Doping only moves the Fermi level in the static crystal's bands, which is crude at 10²¹ per cm³. Phonon drag and polarons are left out, and whether the crystal can be so doped or so heated isn't calculated.", "The remaining notes are on the crystal's structure and ground state.", "r²SCAN puts Cu's and Ag's filled d levels too high, so such a compound's gap is typically 0.8 to 1.5 eV too narrow, and can close."], "caution": "Some of these results are doubtful; see the notes after them.", "structure": {"cell": {"a": 5.834, "b": 9.414, "c": 7.067}, "sites": [["Ag", "4c", 0, 0.3139, 0.25], ["Ca", "4a", 0, 0, 0], ["As", "4c", 0, 0.6531, 0.25], ["O", "8f", 0, 0.2415, 0.5581], ["O", "8g", 0.2337, 0.5437, 0.25]], "relaxed_in": "r²SCAN", "starting_structure": "a calculated one from the Materials Project"}, "values": {"net_doping_per_cm3": [1e+18, 1e+19, 1e+20, 1e+21], "seebeck_coefficient_microvolt_per_K": {"300 K": [672, 475, 281, 120], "600 K": [765, 567, 370, 181], "900 K": [804, 606, 408, 211]}, "seebeck_coefficient_with_scattering_by_density_of_states_microvolt_per_K": {"300 K": [607, 410, 218, 79], "600 K": [716, 518, 322, 151], "900 K": [772, 574, 377, 190]}, "seebeck_coefficient_by_axis_microvolt_per_K": {"a": {"300 K": [708, 510, 316, 144], "600 K": [792, 594, 396, 199], "900 K": [823, 625, 426, 227]}, "b": {"300 K": [653, 455, 263, 106], "600 K": [747, 549, 352, 166], "900 K": [790, 591, 393, 199]}, "c": {"300 K": [679, 481, 287, 123], "600 K": [770, 572, 374, 184], "900 K": [807, 609, 410, 214]}}, "conductivity_over_relaxation_time_1e18_per_ohm_m_s": {"300 K": [0.017, 0.17, 1.7, 16], "600 K": [0.016, 0.16, 1.6, 15], "900 K": [0.015, 0.15, 1.5, 14]}, "conductivity_over_relaxation_time_by_axis_1e18_per_ohm_m_s": {"a": {"300 K": [0.004, 0.04, 0.41, 5.0], "600 K": [0.0049, 0.049, 0.49, 5.2], "900 K": [0.0051, 0.051, 0.51, 5.2]}, "b": {"300 K": [0.018, 0.18, 1.7, 14], "600 K": [0.014, 0.14, 1.4, 13], "900 K": [0.012, 0.12, 1.2, 11]}, "c": {"300 K": [0.03, 0.3, 3.0, 29], "600 K": [0.029, 0.29, 2.9, 28], "900 K": [0.027, 0.27, 2.7, 27]}}, "fermi_level_below_the_valence_band_top_eV": {"300 K": [-0.14, -0.08, -0.01, 0.08], "600 K": [-0.33, -0.21, -0.09, 0.05], "900 K": [-0.55, -0.37, -0.19, 0.01]}, "conductivity_mass_in_electron_masses": {"300 K": [1.6, 1.6, 1.6, 1.7], "600 K": [1.8, 1.8, 1.8, 1.8], "900 K": [1.9, 1.9, 1.9, 1.9]}, "seebeck_mass_in_electron_masses": {"300 K": [4.0, 4.0, 4.1, 4.5], "600 K": [4.1, 4.1, 4.1, 4.0], "900 K": [3.7, 3.7, 3.7, 3.5]}, "highest_power_factor_over_relaxation_time_1e10_W_per_m_K2_s": {"300 K": 23, "600 K": 50, "900 K": 65}, "doping_at_that_power_factor_per_cm3": {"300 K": 1e+21, "600 K": 1e+21, "900 K": 1e+21}, "seebeck_coefficient_at_that_power_factor_microvolt_per_K": {"300 K": 122, "600 K": 181, "900 K": 211}, "gap_of_these_bands_eV": 3.09}, "ground_state": {"method": "r²SCAN", "program": "dft", "energy_above_hull_meV_per_atom": 0, "magnetic_order": "none"}, "notes_on_the_results": {"notes": ["The bands are r²SCAN's, corrected by a fit to HSE06's own levels at 38 k-points. Near the edges the fit misses a point that is left out of it by about 1 meV, on average.", "The bands have a gap of 3.09 eV, against a gap of 1.89 eV in r²SCAN with spin–orbit coupling.", "Within 0.3 eV of their top, the valence bands have maxima at the zone-boundary point k = (0, 1, 0.5) (one valley, shared by 2 bands). Here k is in the reciprocal axes of the conventional cell. Valleys with a barrier of under 15 meV between them count as one.", "The highest power factor is sought among the dopings of 10¹⁷ to 10²¹ per cm³ that give the coefficient the carriers' own sign, and leave the Fermi level within 0.5 eV of the gap. At 600 and 900 K it is still rising at one of those limits."]}, "run_times": {"this_property": ["r²SCAN+SOC single point with band energies, 7 runs (14 atoms, 48 k-points): from 11 s (bands at 8 k-points) to 29 s (bands at 72 k-points) on 16 vCPUs (AMD EPYC), summing to 2.2 min.", "Gaussian-process model of a hybrid's correction to the bands, 3 runs: 1 s each on 4 vCPUs (AMD EPYC), summing to 3 s.", "HSE06+SOC single point with band energies, 2 runs (14 atoms, 3×3×3 k-mesh, light settings): 72 s (bands at 12 k-points) and 86 s (bands at 18 k-points) on 16 vCPUs (AMD EPYC).", "BoltzTraP2, band interpolation and Boltzmann transport (14 atoms, 7 bands, 211 irreducible k-points): 4 s on 4 vCPUs (AMD EPYC).", "BoltzTraP2, band interpolation and search for valleys (14 atoms, 7 bands, 211 irreducible k-points): 2 s on 4 vCPUs (AMD EPYC).", "Together these used 78 vCPU-minutes."]}}